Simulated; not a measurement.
{"formula": "V2PdPt", "space_group": "P4/mmm", "property": "magnetic ordering temperature, exchange couplings and magnons", "method": {"name": "r²SCAN linear response, with a classical Monte Carlo", "program": "The DFT code and UppASD 6.0.2"}, "notes": ["The spins are turned slightly, with all the electrons free to relax, and the energy is mapped on E = −Σ J e·e over pairs of unit vectors, so a positive J favours parallel spins.", "The Curie–Weiss temperature is much rougher than an ordering temperature, and can have the wrong sign where couplings compete.", "A coupling's neighbours are the number of such pairs that an atom of its first site has, on average.", "The values leave out spin–orbit coupling.", "The remaining notes are on the crystal's structure and ground state.", "r²SCAN can give a metal moments that are too large, or that the real one lacks, and can choose the wrong order."], "caution": "Some of these results are doubtful; see the notes after them.", "values": {"neel_temperature_K": 313, "mean_field_temperature_K": 505, "curie_weiss_temperature_K": -1260, "model_keeps_the_order": true, "magnon_bandwidth_meV": 235, "fastest_magnon_speed_km_per_s": 79, "mean_spins_with_what_they_induce_μB": {"V": 1.36}, "chief_couplings": [{"pair": "V–V", "distance_Å": 2.71, "neighbours": 4, "spins": "opposed", "J_meV": -40.5}, {"pair": "V–V", "distance_Å": 3.83, "neighbours": 4, "spins": "parallel", "J_meV": -19.4}, {"pair": "V–V", "distance_Å": 3.86, "neighbours": 2, "spins": "parallel", "J_meV": -7.2}, {"pair": "V–V", "distance_Å": 4.72, "neighbours": 8, "spins": "opposed", "J_meV": -6.0}, {"pair": "V–V", "distance_Å": 5.42, "neighbours": 4, "spins": "parallel", "J_meV": -4.4}, {"pair": "V–V", "distance_Å": 5.44, "neighbours": 8, "spins": "parallel", "J_meV": 2.3}]}, "structure": {"cell": {"a": 3.834, "c": 3.865}, "sites": [["V", "2e", 0, 0.5, 0.5], ["Pd", "1a", 0, 0, 0], ["Pt", "1c", 0.5, 0.5, 0]], "relaxed_in": "r²SCAN", "starting_structure": "a calculated one from the Alexandria database"}, "ground_state": {"method": "r²SCAN", "program": "dft", "energy_above_hull_meV_per_atom": 59, "magnetic_order": "antiferromagnetic"}, "notes_on_the_results": {"notes": ["The state that began with all its spins parallel has lost its moments, and lies 54 meV per spin above this order in r²SCAN, which is far less than parallel spins do in the model. So its spins don't follow the model, and none of these values can be relied on.", "In this calculation it is a metal.", "All of one atom's couplings add up to: V +130 meV. In such a sum each counts as positive where it favours this order. The model fades them out between 12 and 24 Å, and each sum is of the faded ones, though the chief couplings are given whole. In the model, parallel spins lie 228 meV per spin above this order, with the structure held.", "In the model this order is stable against every small turn, so no spiral, canting or other order lies lower.", "Couplings that oppose this order cancel 56% of those that favour it. The Monte Carlo's figure is sensitive to errors in that share.", "The magnons are from linear spin-wave theory without anisotropy. The higher magnons would be broadened by the electrons' spin flips.", "The response is on a k-mesh of 1,458 points, with a smearing of 0.1 eV.", "A metal's distant couplings converge slowly. In our test on 142 metals of up to 16 atoms, by the force theorem, a k-mesh 1.5 times as fine, with the couplings faded out by 36 Å, changed the mean-field temperature by a median 1%. It changed those stiffnesses and magnon speeds that we would give as values by a median 3%, and one in ten by over 14%, and it reversed the order's stability against small turns in 9 of the metals."]}, "run_times": {"this_property": ["r²SCAN single point (4 atoms, 250 k-points, spin-polarised, light settings): 8 s on 4 vCPUs (Intel Xeon).", "r²SCAN single point with exchange couplings (4 atoms, 1,458 k-points, spin-polarised): 7.0 min on 4 vCPUs (Intel Xeon).", "UppASD, classical Heisenberg Monte Carlo temperature scan with the model's ground state and spin waves (2 spins and 2,044 couplings per cell, supercells of some thousands of spins): 7.3 min on 4 vCPUs (AMD EPYC).", "Together these used 58 vCPU-minutes."]}}